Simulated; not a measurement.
{"material": "amorphous Ta₀.₆Ti₀.₄O₂.₃ on GaAs", "family": "amorphous insulators on silicon, germanium and other cubic channels", "design": {"channel": "GaAs", "host": "Ta", "guest": "Ti", "share": 0.4, "nitrogen": 0}, "what": "one periodic stack of amorphous Ta₀.₆Ti₀.₄O₂.₃ and GaAs(001), with two interfaces", "formula": "Ga48Ta24Ti16As40O104", "method": "A stack is periodic, with two abrupt interfaces on GaAs(001), and has no native oxide, interlayer, hydrogen or fixed charge. Both of the channel's faces end in Ga. The insulator has just enough extra anions to take the electrons of the faces' cut bonds. The insulator was melted and quenched between the faces by the learned potential PET-MAD, with every mass set to 25 u, under restraints that keep the channel whole, its back bonds free of anions, the anions apart and the film unpolarised. Then r²SCAN relaxed it for up to about eight steps at one k-point, with the channel's inner planes held, and lined up the two sides by the potentials at their atoms. The insulator's edges are medians over 6 cells of the glass alone, which PET-MAD quenched and r²SCAN relaxed. They are from PBE0 with 1/ε∞ of exact exchange, in one snapshot of PET-MAD's zero-point and 300 K vibrations. The channel's edges are HSE06's at r²SCAN's lattice, with the valence edge raised as spin–orbit coupling raises r²SCAN's. The code is our DFT code, but for the channel's lattice and spin–orbit shift and the glass's ε∞, which are VASP's.", "check_against_measurements": {"summary": "This method failed its check, against internal photoemission from one group on 12 channels and photoemission from seven groups on silicon. Between channels, a change in the insulator's conduction edge over the channel's valence edge was 0.68 eV off (root mean square), where 0.5 was allowed and predicting no change gives 0.70. A change of insulator was 0.69 eV off for electrons, against 0.64, and 0.87 for holes, against 0.92. Without silica, both were about twice as far off as predicting no change. Against internal photoemission, the conduction edges of insulators other than silica lay 0.5 eV too low on silicon, on average, and 0.5 eV too high on germanium. Barriers for holes were 0.7 eV too high on average, and Al₂O₃'s and HfO₂'s on silicon 0.9 to 2.3 eV too high. Nine of the alloy channels weren't compared, SiGe among them. The channel's gap, which the barrier for electrons subtracts, is unchecked, as are the density, the permittivity and the bonds.", "properties": {}}, "caveats": ["The potential feels no long-range field, and it sets where the ions near the interface end up, and so the interface's dipole. Melting eight pairs again in r²SCAN moved their mean barriers by up to 0.7 eV, and the standard errors leave that out.", "A stack has a gap if r²SCAN gives it over 0.3 eV at its one k-point. The others are averaged in, and the mean is unsound if they are the majority.", "By our own rule, a cell is partly crystallised if its cations' strongest Bragg peak is over half a perfect crystal's. Glassy ones have 0.15 to 0.4 of it, and some lie between.", "The hybrid's gaps of these glasses can miss those of real films by about 2 eV either way. Silica's is 9.9 eV against a measured 8.9 (Afanas'ev and Stesmans, 2000)."], "this_stack": {"electron_barrier_ev": 0.804, "hole_barrier_ev": 3.267, "r2scan_gap_at_one_k_point_ev": 1.262}, "mean_of_all_stacks": {"electron_barrier_ev": 0.857, "hole_barrier_ev": 3.214, "percent_with_a_gap": 100.0}, "partly_crystallised": false, "strongest_bragg_peak_of_the_cations": 0.218, "mean_atom_of_the_channel_faces": {"bonds_to_insulator_anions": 2.062, "bonds_to_insulator_cations": 0.125, "bonds_along_the_face": 0.0, "share_with_under_four_bonds": 0.0}, "largest_force_left_ev_angstrom": 0.223, "quench_ps": 13.8, "structure_from_learned_potential": {"lattice_angstrom": [[11.336, 0.0, 0.0], [0.0, 11.336, 0.0], [0.0, 0.0, 33.696]], "sites_fractional": [["Ga", 0.9834, 0.005, 0.4268], ["Ga", 0.2261, 0.1946, 0.4222], ["Ga", 0.025, 0.5126, 0.4229], ["Ga", 0.2107, 0.739, 0.4172], ["Ga", 0.5096, 0.025, 0.421], ["Ga", 0.7184, 0.2211, 0.426], ["Ga", 0.4923, 0.4978, 0.4187], ["Ga", 0.7903, 0.7747, 0.422], ["As", 0.1307, 0.3655, 0.3826], ["As", 0.3741, 0.1223, 0.3752], ["As", 0.1095, 0.8809, 0.3756], ["As", 0.3697, 0.6333, 0.3807], ["As", 0.6244, 0.3728, 0.3806], ["As", 0.8676, 0.1278, 0.3806], ["As", 0.6329, 0.88, 0.3826], ["As", 0.8767, 0.6173, 0.3809], ["Ga", 0.9976, 0.2506, 0.3384], ["Ga", 0.2467, 0.995, 0.3357], ["Ga", 0.9969, 0.7459, 0.3361], ["Ga", 0.2516, 0.4968, 0.3382], ["Ga", 0.4993, 0.2541, 0.3367], ["Ga", 0.7502, 0.0016, 0.3371], ["Ga", 0.504, 0.7554, 0.3386], ["Ga", 0.7474, 0.4974, 0.3378], ["As", 0.125, 0.125, 0.2944], ["As", 0.375, 0.375, 0.2944], ["As", 0.125, 0.625, 0.2944], ["As", 0.375, 0.875, 0.2944], ["As", 0.625, 0.125, 0.2944], ["As", 0.875, 0.375, 0.2944], ["As", 0.625, 0.625, 0.2944], ["As", 0.875, 0.875, 0.2944], ["Ga", 0.0, 0.0, 0.2523], ["Ga", 0.25, 0.25, 0.2523], ["Ga", 0.0, 0.5, 0.2523], ["Ga", 0.25, 0.75, 0.2523], ["Ga", 0.5, 0.0, 0.2523], ["Ga", 0.75, 0.25, 0.2523], ["Ga", 0.5, 0.5, 0.2523], ["Ga", 0.75, 0.75, 0.2523], ["As", 0.125, 0.375, 0.2103], ["As", 0.375, 0.125, 0.2103], ["As", 0.125, 0.875, 0.2103], ["As", 0.375, 0.625, 0.2103], ["As", 0.625, 0.375, 0.2103], ["As", 0.875, 0.125, 0.2103], ["As", 0.625, 0.875, 0.2103], ["As", 0.875, 0.625, 0.2103], ["Ga", 0.0, 0.25, 0.1682], ["Ga", 0.25, 0.0, 0.1682], ["Ga", 0.0, 0.75, 0.1682], ["Ga", 0.25, 0.5, 0.1682], ["Ga", 0.5, 0.25, 0.1682], ["Ga", 0.75, 0.0, 0.1682], ["Ga", 0.5, 0.75, 0.1682], ["Ga", 0.75, 0.5, 0.1682], ["As", 0.125, 0.125, 0.1262], ["As", 0.375, 0.375, 0.1262], ["As", 0.125, 0.625, 0.1262], ["As", 0.375, 0.875, 0.1262], ["As", 0.625, 0.125, 0.1262], ["As", 0.875, 0.375, 0.1262], ["As", 0.625, 0.625, 0.1262], ["As", 0.875, 0.875, 0.1262], ["Ga", 0.9981, 0.006, 0.0852], ["Ga", 0.2504, 0.2515, 0.0828], ["Ga", 0.0004, 0.5042, 0.0854], ["Ga", 0.2428, 0.7556, 0.0863], ["Ga", 0.5012, 0.0029, 0.0814], ["Ga", 0.7444, 0.2561, 0.0837], ["Ga", 0.5006, 0.504, 0.084], ["Ga", 0.7381, 0.7569, 0.0848], ["As", 0.1308, 0.3875, 0.0423], ["As", 0.3786, 0.1344, 0.0367], ["As", 0.1261, 0.8839, 0.044], ["As", 0.3698, 0.636, 0.0466], ["As", 0.6343, 0.3938, 0.0401], ["As", 0.8698, 0.1271, 0.0444], ["As", 0.6234, 0.8788, 0.0376], ["As", 0.8741, 0.6372, 0.049], ["Ga", 0.9851, 0.2697, 0.0091], ["Ga", 0.2691, 0.9778, 0.0006], ["Ga", 0.9667, 0.7892, 0.0079], ["Ga", 0.2637, 0.5108, 0.0012], ["Ga", 0.4858, 0.2945, 0.9999], ["Ga", 0.7673, 0.996, 0.9966], ["Ga", 0.4773, 0.7599, 0.0002], ["Ga", 0.7954, 0.5066, 0.9996], ["O", 0.3095, 0.942, 0.6683], ["Ta", 0.4091, 0.3018, 0.6332], ["Ta", 0.4273, 0.1467, 0.8667], ["O", 0.6085, 0.7575, 0.8703], ["Ta", 0.916, 0.9214, 0.6004], ["Ti", 0.6602, 0.2057, 0.9249], ["Ta", 0.9914, 0.9837, 0.707], ["O", 0.5131, 0.4248, 0.6083], ["O", 0.5207, 0.3373, 0.6825], ["O", 0.7628, 0.5248, 0.6062], ["O", 0.2702, 0.2132, 0.8849], ["O", 0.8432, 0.5242, 0.8564], ["O", 0.9014, 0.0667, 0.4701], ["O", 0.1406, 0.5742, 0.6939], ["O", 0.2606, 0.4521, 0.5225], ["O", 0.7045, 0.7447, 0.4666], ["Ta", 0.3463, 0.3452, 0.491], ["O", 0.2227, 0.7178, 0.6421], ["Ti", 0.2823, 0.8837, 0.8284], ["O", 0.7706, 0.3105, 0.4688], ["O", 0.6354, 0.5173, 0.9078], ["Ti", 0.6663, 0.4452, 0.6358], ["Ta", 0.062, 0.6713, 0.7315], ["Ti", 0.1331, 0.6898, 0.594], ["O", 0.6015, 0.5275, 0.8319], ["O", 0.3892, 0.4193, 0.9801], ["Ta", 0.8538, 0.6218, 0.5663], ["Ta", 0.5964, 0.6751, 0.4992], ["Ta", 0.6996, 0.6127, 0.8656], ["O", 0.8748, 0.8903, 0.9807], ["O", 0.9063, 0.8908, 0.8291], ["O", 0.0651, 0.9293, 0.5063], ["O", 0.2381, 0.5944, 0.9553], ["O", 0.3427, 0.7818, 0.7217], ["O", 0.4127, 0.7801, 0.8058], ["O", 0.7877, 0.0388, 0.6215], ["Ta", 0.3826, 0.7951, 0.652], ["O", 0.0076, 0.5924, 0.5904], ["O", 0.3281, 0.3103, 0.5867], ["O", 0.2387, 0.3584, 0.8022], ["O", 0.1403, 0.0484, 0.7181], ["O", 0.9514, 0.702, 0.778], ["Ta", 0.2425, 0.6471, 0.9034], ["O", 0.3039, 0.3848, 0.6668], ["O", 0.8023, 0.5922, 0.9536], ["O", 0.6735, 0.5348, 0.6812], ["O", 0.0944, 0.6473, 0.445], ["O", 0.0365, 0.2329, 0.9584], ["O", 0.8785, 0.7472, 0.8927], ["Ti", 0.8867, 0.5619, 0.805], ["O", 0.7927, 0.2889, 0.9129], ["O", 0.9515, 0.9196, 0.6585], ["O", 0.3912, 0.538, 0.8984], ["Ti", 0.2714, 0.9423, 0.7256], ["Ta", 0.3599, 0.798, 0.5432], ["O", 0.5019, 0.3711, 0.7702], ["O", 0.2619, 0.0, 0.8685], ["O", 0.3759, 0.4021, 0.4415], ["O", 0.0892, 0.8262, 0.7176], ["O", 0.4476, 0.6165, 0.546], ["Ti", 0.4747, 0.0255, 0.6795], ["Ta", 0.7618, 0.1422, 0.6616], ["O", 0.8944, 0.1245, 0.695], ["Ta", 0.0045, 0.8466, 0.8714], ["O", 0.3815, 0.8704, 0.9747], ["Ti", 0.2476, 0.9744, 0.4772], ["O", 0.5243, 0.8771, 0.6657], ["O", 0.4197, 0.634, 0.6624], ["O", 0.5938, 0.1586, 0.8789], ["O", 0.1394, 0.062, 0.4411], ["Ta", 0.3778, 0.477, 0.5647], ["O", 0.3675, 0.5498, 0.8045], ["O", 0.3031, 0.9457, 0.5301], ["O", 0.9085, 0.6146, 0.7086], ["O", 0.9469, 0.6968, 0.5184], ["O", 0.4078, 0.0275, 0.7281], ["O", 0.2131, 0.8173, 0.4666], ["O", 0.0341, 0.9995, 0.8897], ["O", 0.7822, 0.5057, 0.7672], ["O", 0.0945, 0.7302, 0.9058], ["O", 0.7455, 0.7666, 0.7361], ["O", 0.8825, 0.3768, 0.9834], ["O", 0.7365, 0.2966, 0.6428], ["O", 0.7683, 0.6937, 0.8167], ["O", 0.1264, 0.141, 0.8158], ["O", 0.5526, 0.639, 0.7495], ["Ta", 0.4955, 0.4977, 0.9372], ["O", 0.4682, 0.3633, 0.5265], ["Ta", 0.8141, 0.8347, 0.785], ["O", 0.2115, 0.9997, 0.9496], ["O", 0.5138, 0.6341, 0.9663], ["O", 0.2759, 0.2009, 0.4778], ["Ti", 0.9411, 0.636, 0.9316], ["O", 0.9316, 0.8404, 0.4451], ["O", 0.0052, 0.4184, 0.4672], ["O", 0.6979, 0.6396, 0.5402], ["O", 0.6019, 0.1307, 0.4454], ["O", 0.953, 0.2195, 0.5288], ["O", 0.1868, 0.559, 0.8589], ["O", 0.2187, 0.7117, 0.5465], ["Ta", 0.3991, 0.663, 0.759], ["O", 0.1892, 0.6418, 0.7698], ["Ti", 0.034, 0.7741, 0.4835], ["O", 0.8368, 0.7675, 0.5929], ["O", 0.2723, 0.5346, 0.6048], ["Ti", 0.1869, 0.5138, 0.8079], ["O", 0.4057, 0.8167, 0.5961], ["O", 0.3501, 0.5247, 0.7246], ["O", 0.8585, 0.4657, 0.5359], ["O", 0.485, 0.8004, 0.5051], ["Ti", 0.2513, 0.2095, 0.7853], ["O", 0.427, 0.067, 0.9192], ["O", 0.2537, 0.9452, 0.7813], ["Ta", 0.8963, 0.3499, 0.5005], ["O", 0.4308, 0.1418, 0.6426], ["O", 0.0228, 0.2571, 0.881], ["O", 0.8352, 0.9538, 0.5466], ["O", 0.0054, 0.4861, 0.92], ["O", 0.3278, 0.7876, 0.8934], ["O", 0.0583, 0.8247, 0.5955], ["O", 0.5558, 0.3185, 0.9482], ["Ti", 0.2741, 0.559, 0.6624], ["Ta", 0.4138, 0.3698, 0.7231], ["Ta", 0.9488, 0.3328, 0.9253], ["Ti", 0.5488, 0.8504, 0.8307], ["O", 0.0108, 0.0422, 0.5795], ["O", 0.3825, 0.9805, 0.453], ["O", 0.697, 0.0944, 0.9601], ["O", 0.0181, 0.6744, 0.975], ["O", 0.0289, 0.4898, 0.7978], ["O", 0.1379, 0.8186, 0.837], ["O", 0.6688, 0.9041, 0.7995], ["O", 0.3733, 0.154, 0.8111], ["O", 0.8993, 0.9442, 0.7508], ["O", 0.6285, 0.092, 0.6879], ["O", 0.4575, 0.3207, 0.8565], ["O", 0.4691, 0.974, 0.847], ["Ta", 0.95, 0.045, 0.5232], ["Ti", 0.3318, 0.9418, 0.9223], ["Ta", 0.749, 0.6066, 0.7244], ["O", 0.548, 0.5543, 0.4665], ["Ti", 0.4759, 0.4333, 0.8204], ["Ta", 0.1313, 0.1344, 0.8704], ["O", 0.3072, 0.2493, 0.7342]]}, "structure_after_r2scan": {"lattice_angstrom": [[11.336, 0.0, 0.0], [0.0, 11.336, 0.0], [0.0, 0.0, 33.696]], "sites_fractional": [["Ga", 0.9913, 0.9923, 0.4237], ["Ga", 0.2272, 0.1787, 0.4203], ["Ga", 0.0271, 0.4995, 0.4189], ["Ga", 0.2155, 0.7261, 0.4129], ["Ga", 0.5129, 0.0178, 0.421], ["Ga", 0.7222, 0.2172, 0.4258], ["Ga", 0.4928, 0.4946, 0.4189], ["Ga", 0.7903, 0.7647, 0.4205], ["As", 0.1359, 0.3551, 0.3804], ["As", 0.3782, 0.1149, 0.3747], ["As", 0.1127, 0.8724, 0.3738], ["As", 0.3768, 0.6296, 0.3785], ["As", 0.6239, 0.3681, 0.3811], ["As", 0.8718, 0.1248, 0.3806], ["As", 0.6359, 0.8754, 0.3825], ["As", 0.8758, 0.6089, 0.3795], ["Ga", 0.9968, 0.2485, 0.3374], ["Ga", 0.2465, 0.9937, 0.335], ["Ga", 0.9928, 0.7413, 0.3353], ["Ga", 0.2522, 0.4948, 0.3375], ["Ga", 0.4985, 0.2522, 0.3365], ["Ga", 0.751, 0.0013, 0.3372], ["Ga", 0.5059, 0.756, 0.3376], ["Ga", 0.7441, 0.4934, 0.3372], ["As", 0.125, 0.125, 0.2944], ["As", 0.375, 0.375, 0.2944], ["As", 0.125, 0.625, 0.2944], ["As", 0.375, 0.875, 0.2944], ["As", 0.625, 0.125, 0.2944], ["As", 0.875, 0.375, 0.2944], ["As", 0.625, 0.625, 0.2944], ["As", 0.875, 0.875, 0.2944], ["Ga", 0.0, 0.0, 0.2523], ["Ga", 0.25, 0.25, 0.2523], ["Ga", 0.0, 0.5, 0.2523], ["Ga", 0.25, 0.75, 0.2523], ["Ga", 0.5, 0.0, 0.2523], ["Ga", 0.75, 0.25, 0.2523], ["Ga", 0.5, 0.5, 0.2523], ["Ga", 0.75, 0.75, 0.2523], ["As", 0.125, 0.375, 0.2103], ["As", 0.375, 0.125, 0.2103], ["As", 0.125, 0.875, 0.2103], ["As", 0.375, 0.625, 0.2103], ["As", 0.625, 0.375, 0.2103], ["As", 0.875, 0.125, 0.2103], ["As", 0.625, 0.875, 0.2103], ["As", 0.875, 0.625, 0.2103], ["Ga", 0.0, 0.25, 0.1682], ["Ga", 0.25, 0.0, 0.1682], ["Ga", 0.0, 0.75, 0.1682], ["Ga", 0.25, 0.5, 0.1682], ["Ga", 0.5, 0.25, 0.1682], ["Ga", 0.75, 0.0, 0.1682], ["Ga", 0.5, 0.75, 0.1682], ["Ga", 0.75, 0.5, 0.1682], ["As", 0.125, 0.125, 0.1262], ["As", 0.375, 0.375, 0.1262], ["As", 0.125, 0.625, 0.1262], ["As", 0.375, 0.875, 0.1262], ["As", 0.625, 0.125, 0.1262], ["As", 0.875, 0.375, 0.1262], ["As", 0.625, 0.625, 0.1262], ["As", 0.875, 0.875, 0.1262], ["Ga", 0.999, 0.0052, 0.0848], ["Ga", 0.25, 0.2504, 0.083], ["Ga", 0.9979, 0.5047, 0.0842], ["Ga", 0.244, 0.7542, 0.0863], ["Ga", 0.5015, 0.0013, 0.0818], ["Ga", 0.7455, 0.2552, 0.0833], ["Ga", 0.5041, 0.5002, 0.0839], ["Ga", 0.7385, 0.7556, 0.0843], ["As", 0.128, 0.3842, 0.0413], ["As", 0.3764, 0.1286, 0.0373], ["As", 0.1236, 0.8779, 0.0432], ["As", 0.3702, 0.63, 0.0471], ["As", 0.6361, 0.3921, 0.0377], ["As", 0.8689, 0.1244, 0.0432], ["As", 0.6236, 0.8762, 0.0373], ["As", 0.8647, 0.6307, 0.045], ["Ga", 0.9798, 0.2699, 0.0077], ["Ga", 0.2689, 0.9719, 0.0014], ["Ga", 0.9655, 0.7819, 0.007], ["Ga", 0.2665, 0.5027, 0.0019], ["Ga", 0.4867, 0.2826, 0.001], ["Ga", 0.7715, 0.9872, 0.9963], ["Ga", 0.4808, 0.7494, 0.0013], ["Ga", 0.7923, 0.5097, 0.9897], ["O", 0.3352, 0.9298, 0.671], ["Ta", 0.4585, 0.2921, 0.6361], ["Ta", 0.4374, 0.1355, 0.8699], ["O", 0.6341, 0.7355, 0.8786], ["Ta", 0.9522, 0.9117, 0.5989], ["Ti", 0.6667, 0.1967, 0.9249], ["Ta", 0.0193, 0.937, 0.7095], ["O", 0.59, 0.3787, 0.6182], ["O", 0.5365, 0.2908, 0.692], ["O", 0.8047, 0.5219, 0.6083], ["O", 0.2802, 0.2039, 0.8882], ["O", 0.8675, 0.4986, 0.8601], ["O", 0.9131, 0.0525, 0.468], ["O", 0.1563, 0.5425, 0.6983], ["O", 0.227, 0.4483, 0.522], ["O", 0.7129, 0.7277, 0.4662], ["Ta", 0.3176, 0.3551, 0.4857], ["O", 0.241, 0.7055, 0.6496], ["Ti", 0.312, 0.8745, 0.8315], ["O", 0.7804, 0.3028, 0.4686], ["O", 0.6415, 0.4871, 0.9128], ["Ti", 0.7289, 0.4271, 0.6404], ["Ta", 0.0675, 0.6198, 0.7383], ["Ti", 0.1568, 0.6716, 0.5996], ["O", 0.6255, 0.5133, 0.8416], ["O", 0.3891, 0.4075, 0.9807], ["Ta", 0.8778, 0.6124, 0.5644], ["Ta", 0.6114, 0.6572, 0.5008], ["Ta", 0.7337, 0.5978, 0.8794], ["O", 0.877, 0.8819, 0.9783], ["O", 0.9168, 0.8885, 0.8308], ["O", 0.0762, 0.9109, 0.5016], ["O", 0.2485, 0.5891, 0.9553], ["O", 0.376, 0.772, 0.7254], ["O", 0.435, 0.7576, 0.8102], ["O", 0.8399, 0.0372, 0.6215], ["Ta", 0.403, 0.7808, 0.6556], ["O", 0.0304, 0.5829, 0.5906], ["O", 0.3747, 0.3366, 0.5905], ["O", 0.243, 0.3452, 0.8062], ["O", 0.1657, 0.0032, 0.7218], ["O", 0.9623, 0.693, 0.7854], ["Ta", 0.2607, 0.6352, 0.9033], ["O", 0.3447, 0.375, 0.669], ["O", 0.81, 0.5892, 0.9387], ["O", 0.6925, 0.5097, 0.6856], ["O", 0.0979, 0.6348, 0.4397], ["O", 0.0332, 0.2223, 0.9578], ["O", 0.8987, 0.7262, 0.8886], ["Ti", 0.8949, 0.5471, 0.8094], ["O", 0.7998, 0.277, 0.9108], ["O", 0.9869, 0.8993, 0.6568], ["O", 0.402, 0.5286, 0.8978], ["Ti", 0.3175, 0.9352, 0.7282], ["Ta", 0.3792, 0.7763, 0.5464], ["O", 0.5132, 0.3539, 0.7755], ["O", 0.2822, 0.9943, 0.8704], ["O", 0.3571, 0.419, 0.4379], ["O", 0.077, 0.7759, 0.7205], ["O", 0.4615, 0.5967, 0.5484], ["Ti", 0.513, 0.0164, 0.6767], ["Ta", 0.8102, 0.1264, 0.6651], ["O", 0.9325, 0.0905, 0.6991], ["Ta", 0.0226, 0.8367, 0.8694], ["O", 0.383, 0.8614, 0.9764], ["Ti", 0.2524, 0.9485, 0.4766], ["O", 0.5492, 0.8633, 0.6642], ["O", 0.4391, 0.6186, 0.6653], ["O", 0.6042, 0.1404, 0.8791], ["O", 0.1489, 0.0442, 0.4404], ["Ta", 0.3463, 0.4823, 0.5607], ["O", 0.3861, 0.5306, 0.8086], ["O", 0.3064, 0.9118, 0.5296], ["O", 0.9149, 0.5749, 0.718], ["O", 0.9626, 0.6814, 0.5155], ["O", 0.4495, 0.0255, 0.7264], ["O", 0.2223, 0.7941, 0.4638], ["O", 0.0496, 0.9848, 0.8914], ["O", 0.7875, 0.4798, 0.7753], ["O", 0.1088, 0.72, 0.906], ["O", 0.7594, 0.7402, 0.7402], ["O", 0.8834, 0.3786, 0.9789], ["O", 0.8064, 0.288, 0.6522], ["O", 0.7847, 0.6703, 0.8232], ["O", 0.1421, 0.1214, 0.8189], ["O", 0.5711, 0.6112, 0.7537], ["Ta", 0.4987, 0.4834, 0.9395], ["O", 0.4378, 0.3739, 0.5205], ["Ta", 0.8318, 0.8138, 0.7878], ["O", 0.2193, 0.996, 0.9493], ["O", 0.5204, 0.6231, 0.9669], ["O", 0.272, 0.2022, 0.4744], ["Ti", 0.9744, 0.6242, 0.9281], ["O", 0.9337, 0.827, 0.4424], ["O", 0.0175, 0.4028, 0.4634], ["O", 0.718, 0.6244, 0.5411], ["O", 0.6054, 0.1259, 0.444], ["O", 0.9712, 0.2078, 0.5259], ["O", 0.1933, 0.5524, 0.8588], ["O", 0.2506, 0.6667, 0.5514], ["Ta", 0.4148, 0.6443, 0.7631], ["O", 0.2234, 0.6313, 0.7714], ["Ti", 0.0399, 0.7595, 0.4783], ["O", 0.869, 0.7628, 0.5893], ["O", 0.2693, 0.5223, 0.611], ["Ti", 0.2082, 0.5042, 0.8088], ["O", 0.4179, 0.8035, 0.5992], ["O", 0.3716, 0.5067, 0.7285], ["O", 0.8819, 0.456, 0.5347], ["O", 0.5067, 0.7864, 0.5098], ["Ti", 0.2654, 0.1966, 0.7906], ["O", 0.44, 0.0564, 0.9225], ["O", 0.2975, 0.9374, 0.7842], ["Ta", 0.9108, 0.3388, 0.4987], ["O", 0.4648, 0.1271, 0.6378], ["O", 0.0318, 0.2449, 0.8795], ["O", 0.8553, 0.9511, 0.5469], ["O", 0.0295, 0.4719, 0.9203], ["O", 0.3413, 0.778, 0.8943], ["O", 0.0944, 0.8123, 0.5944], ["O", 0.555, 0.3003, 0.9492], ["Ti", 0.294, 0.5412, 0.6675], ["Ta", 0.4269, 0.3452, 0.7282], ["Ta", 0.9558, 0.3228, 0.923], ["Ti", 0.5689, 0.8234, 0.8377], ["O", 0.0482, 0.0238, 0.5735], ["O", 0.3884, 0.9668, 0.4533], ["O", 0.7032, 0.0851, 0.9591], ["O", 0.0206, 0.6606, 0.9756], ["O", 0.0501, 0.4969, 0.7867], ["O", 0.159, 0.8161, 0.8373], ["O", 0.6806, 0.8753, 0.8045], ["O", 0.393, 0.1412, 0.8142], ["O", 0.909, 0.9181, 0.7516], ["O", 0.667, 0.0717, 0.6845], ["O", 0.4686, 0.3094, 0.8611], ["O", 0.4811, 0.9472, 0.8512], ["Ta", 0.9678, 0.0343, 0.5205], ["Ti", 0.343, 0.9327, 0.9251], ["Ta", 0.7467, 0.579, 0.7325], ["O", 0.5525, 0.5432, 0.467], ["Ti", 0.5043, 0.4236, 0.8266], ["Ta", 0.1434, 0.1221, 0.8737], ["O", 0.311, 0.2313, 0.7387]]}, "definitions": "The barrier for holes is the channel's valence edge less the insulator's, and that for electrons is the insulator's conduction edge less the channel's. By our own rule, the glass's valence edge passes over one filled level for every 20 anions, which in oxides usually puts it 0.2 to 0.7 eV under the highest, and with nitrogen can put it further. Its conduction edge passes over up to as many empty levels that are spread over fewer than ten atoms.", "run_times": ["r²SCAN and HSE06 on the channel's crystal in our DFT code (8 atoms): 46 s on 16 vCPUs (Intel Xeon).", "melt, quench and vibrations of the glass with PET-MAD, 6 runs (99 atoms): 1,526 to 2,087 s each on 4 vCPUs (AMD EPYC).", "r²SCAN relaxation of the glass in our DFT code, 6 runs (99 atoms): 142 to 1,364 s each on 16 vCPUs (AMD EPYC, Intel Xeon).", "levels of the glass in our DFT code, once with HSE06 and twice with dielectric-dependent PBE0, 6 runs (99 atoms): 264 to 452 s each on 16 vCPUs (AMD EPYC, Intel Xeon).", "melt and quench of the insulator on the channel with PET-MAD, 10 runs (232 atoms): 645 to 1,286 s each on 16 vCPUs (AMD EPYC, Intel Xeon).", "r²SCAN relaxation of the stack in our DFT code, 10 runs (232 atoms): 216 to 870 s each on 16 vCPUs (AMD EPYC, Intel Xeon)."]}